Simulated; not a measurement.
{"title": "As₄(g) → As₄*, on Si(001)-2×1", "sort": "adsorption of a growth species", "process": "epitaxy on Si from the vapour, or its doping, pretreatment or contamination", "equation": "As₄(g) → As₄*", "surface": "Si(001)-2×1: rows of dimers, eight to a cell. It is clean. In the equation, * marks a group on the surface.", "molecules": ["tetraarsenic"], "series": [{"series": "adsorption of a growth species, as the reaction changes (crystal: Si; face: (001)-2×1; cover: none)", "what_changes": "the reaction", "here": "As₄(g) → As₄*"}, {"series": "adsorption of a growth species, as the crystal changes (reaction: As₄(g) → As₄*; face: (001)-2×1; cover: none)", "what_changes": "the crystal", "here": "Si"}, {"series": "adsorption of a growth species, as the face changes (reaction: As₄(g) → As₄*; crystal: Si; cover: none)", "what_changes": "the face", "here": "(001)-2×1"}, {"series": "adsorption of a growth species, as the top layers change (reaction: As₄(g) → As₄*; crystal: Si; face: (001)-2×1; cover: none)", "what_changes": "the top layers", "here": "the crystal's own"}], "method": {"slab": "The slab has 7 atomic layers, and was built at the bulk's r²SCAN+rVV10 lattice constants. Its lowest two layers are held, as is the underside's ending of H. The top's reconstruction and cover were chosen, and weren't tested against others. For this record DFT relaxed all but the 64 held atoms of the slab's 144 (Si₁₁₂H₃₂), in a periodic cell of 15.37 by 15.37 Å at 90° (2.36 nm²) that is 25 Å high.", "dft": "Plane-wave PAW DFT in our DFT code, with a cutoff of 510 eV (around which the plane waves fade out), the single k-point (0.25, 0.25), Gaussian smearing of 0.02 eV and a dipole correction. Each gas is one molecule in a box, at the same cutoff. Structures were converged on r²SCAN+rVV10's own forces, to 0.03 eV/Å unless a doubt says otherwise, by our optimiser, in which a learned potential only chooses the next point. Each energy is then a single point with a search for lower electronic states, magnetic ones included. The values in HSE06-D3(BJ), rev-vdW-DF2 and RPBE are such single points on r²SCAN+rVV10's structures, and not those methods' own minima or saddles. RPBE has no dispersion term, so can put a state that dispersion binds, as it does a large adsorbed molecule, far too high.", "search": "Where a state's sites or forms were searched, that was done with the potential PET-MAD (PET-MAD-S 1.6, learned from r²SCAN without spin), with D3(BJ) added. DFT relaxed the lowest few, and its lowest is given, passing over any that were seen to have split or swapped atoms. A lower form may exist."}, "known_errors": ["This sort of step hasn't been checked against measurements. Where 17 of our saddles' energies from the gas were set against experiments, mostly for small molecules on silicon and metals, r²SCAN+rVV10 was off by 0.38 eV on average (70% of their mean size), and too low in 16. On the same structures the error was 0.30 eV (55%) in rev-vdW-DF2, 0.28 eV (51%) in RPBE.", "On our structures, mostly of non-metals, VASP's single points repeated 133 of r²SCAN+rVV10's barriers to 0.008 eV on average (1% of their mean size), and 159 reaction energies to 0.012 eV (1%). A finer k-mesh moved such values by under 0.01 eV on average (under 1%), and by 0.17 eV at most.", "Energies are electronic ones, extrapolated to no smearing, with no zero-point, thermal or entropy terms and no spin–orbit coupling. They hold for this slab and coverage, and the slab's size wasn't varied for this case."], "values": [{"quantity": "adsorption energy", "definition": "The energy with the molecule in the lowest place that was found, less that of the surface and the molecule apart, so it's negative where it binds. No path from the gas was calculated.", "eV": {"r²SCAN+rVV10": -1.32, "HSE06-D3(BJ)": -1.66, "rev-vdW-DF2": -1.31, "RPBE": -0.39}, "agreement": "The slab's 3 methods with dispersion agree on the sign, and span 0.35 eV, or 27% of r²SCAN+rVV10's value. RPBE, without dispersion, has the same sign as r²SCAN+rVV10."}], "notes": ["HSE06-D3(BJ)'s values are less sure, since the program warned of the state “the surface” and the state “As₄ on the surface” (dispersion reference change)."], "states": {"about": "All of these are r²SCAN+rVV10's, unless a key names another method. An atom's number is its place in the cell, and a bonded neighbour is any atom within about 1.3 times the sum of the covalent radii, which at a saddle can be a mere contact. Bader's charges are left out where their basins were doubtful, and on a slab with covalent bonds between like atoms, where their signs can mislead. Löwdin's are on another scale, and are too positive by the electrons that their orbitals miss, as their mean shows. A slab's gap and edges are those of the whole thin slab at its k-points, surface states and underside included, so they aren't the material's own. Those points omit Γ, so they can overstate even the slab's gap, and serve only to compare states. Where a molecule has no bound empty level, its LUMO is a state of its box. The dipole is the whole cell's, and is positive where its positive end is on top.", "each": [{"state": "the surface", "formula": "Si₁₁₂H₃₂", "forms_relaxed_by_dft": 2, "loewdin_charges_e": {"mean of all atoms": 0.04}, "gap_eV": {"r²SCAN+rVV10": 0.58, "HSE06-D3(BJ)": 0.96}, "band_edges_from_the_vacuum_eV": {"r²SCAN+rVV10": {"highest_filled": -5.35, "lowest_empty": -4.76}, "HSE06-D3(BJ)": {"highest_filled": -5.51, "lowest_empty": -4.55}}, "dipole_e_Å": -0.33}, {"state": "As₄ in the gas", "formula": "As₄", "bonded_neighbours_Å": {"As1": "As2 2.42, As4 2.42, As3 2.42", "As2": "As1 2.42, As3 2.42, As4 2.42"}, "loewdin_charges_e": {"As1": 0.07, "As2": 0.07, "mean of all atoms": 0.07}, "homo_lumo_gap_eV": {"r²SCAN+rVV10": 4.6, "HSE06-D3(BJ)": 5.15}}, {"state": "As₄ on the surface", "formula": "Si₁₁₂As₄H₃₂", "forms_relaxed_by_dft": 6, "bonded_neighbours_Å": {"As145": "As146 2.43, As148 2.50, As147 2.87, Si16 2.57, Si4 2.71", "As146": "As145 2.43, As147 2.45, As148 2.46"}, "loewdin_charges_e": {"As145": 0.17, "As146": 0.11, "mean of all atoms": 0.04}, "gap_eV": {"r²SCAN+rVV10": 0.53, "HSE06-D3(BJ)": 0.88}, "band_edges_from_the_vacuum_eV": {"r²SCAN+rVV10": {"highest_filled": -5.06, "lowest_empty": -4.53}, "HSE06-D3(BJ)": {"highest_filled": -5.19, "lowest_empty": -4.31}}, "dipole_e_Å": -0.03, "positions_Å": "Si4 10.88 15.33 15.05; Si16 10.70 11.54 15.02; As145 11.22 13.30 16.82; As146 13.41 12.46 17.45; As147 11.95 10.54 17.08; As148 11.50 12.02 18.94"}]}, "run_times": ["relaxations with the learned potential PET-MAD and D3(BJ) (148 atoms): 483 s on 8 vCPUs (Intel Xeon).", "r²SCAN+rVV10 relaxation in our DFT code, with the learned potential PET-MAD choosing the steps, 8 runs (144 to 148 atoms): 52 to 247 s each on 16 vCPUs (AMD EPYC, Intel Xeon).", "r²SCAN+rVV10 single point in our DFT code, with a search for lower electronic states, 8 runs (144 to 148 atoms): 122 to 662 s each on 16 vCPUs (AMD EPYC, AMD EPYC 9755, AMD EPYC 9R45).", "rev-vdW-DF2 single point in our DFT code, with a search for lower electronic states, 2 runs (144 to 148 atoms): 55 to 107 s each on 16 vCPUs (AMD EPYC, Intel Xeon).", "RPBE single point in our DFT code, with a search for lower electronic states, 2 runs (144 to 148 atoms): 44 to 60 s each on 16 vCPUs (AMD EPYC).", "HSE06-D3(BJ) single point in our DFT code, with a search for lower electronic states (144 atoms): 22 s on one H200.", "r²SCAN+rVV10 relaxation of a molecule in our DFT code, with the learned potential PET-MAD choosing the steps (4 atoms): 13 s on 8 vCPUs (AMD EPYC).", "r²SCAN+rVV10 single point of a molecule in our DFT code, with a search for lower electronic states (4 atoms): 14 s on 8 vCPUs (AMD EPYC).", "rev-vdW-DF2 single point of a molecule in our DFT code, with a search for lower electronic states (4 atoms): 10 s on 8 vCPUs (AMD EPYC).", "RPBE single point of a molecule in our DFT code, with a search for lower electronic states (4 atoms): 6 s on 8 vCPUs (AMD EPYC).", "HSE06-D3(BJ) single point of a molecule in our DFT code, with a search for lower electronic states (4 atoms): 14 s on 8 vCPUs (AMD EPYC).", "ωB97M-V single point of a molecule in our DFT code, with a search for lower electronic states (4 atoms): 32 s on 8 vCPUs (AMD EPYC).", "HSE06-D3(BJ) single point in our DFT code, with a search for lower electronic states (148 atoms): 668 s on 16 vCPUs (AMD EPYC)."]}